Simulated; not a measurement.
{"formula": "Rb2TeBr6", "space_group": "Fm-3m", "property": "relaxed structure and ground state", "method": {"name": "PBE+D3", "program": "dft", "in_general": "The crystal is relaxed with density functional theory in a plane-wave PAW code, using PBE+D3, with spin. That is PBE, a GGA functional, with the D3(BJ) correction for dispersion forces. DFT starts from a learned potential's guess (PET-MAD or PET-OMat) where that lies near the starting structure, and from the starting structure too where the guess goes far. A few collinear magnetic orders are tried wherever a moment survives, and the relaxation keeps the starting symmetry unless such an order lowers it. All this is at 0 K, for perfectly ordered crystals, without zero-point energy, spin–orbit coupling or a Hubbard U."}, "values": {"volume_Å3_per_atom": 34.81, "density_g_per_cm3": 4.12, "formation_energy_eV_per_atom": -1.081, "band_gap_eV": 1.86, "least_direct_gap_eV": 2.16, "magnetic_order": "none"}, "structure": {"cell": {"a": 10.781}, "sites": [["Rb", "8c", 0.25, 0.25, 0.25], ["Te", "4a", 0, 0, 0], ["Br", "24e", 0.2522, 0, 0]], "relaxed_in": "PBE+D3", "starting_structure": "a calculated one from the Materials Project", "before_relaxation": {"space_group": "Fm-3m", "cell": {"a": 11.128}, "sites": [["Rb", "8c", 0.25, 0.25, 0.25], ["Te", "4a", 0, 0, 0], ["Br", "24e", 0.2457, 0, 0]]}}, "notes_on_the_results": {"notes": ["Relaxed Rb₂TeBr₆: space group Fm-3m, 9 atoms in the primitive cell, 34.81 Å³ per atom, 4.12 g/cm³", "Neighbours: Rb has 12 Br at 3.81 Å [RbBr₁₂ cuboctahedron]. Te has 6 Br at 2.72 Å [TeBr₆ octahedron]. Br has 1 Te at 2.72 Å and 4 Rb at 3.81 Å.", "Formation energy: −1.081 eV per atom, from bcc Rb (space group Im-3m), trigonal Te (space group P3_121) and solid Br₂ (space group Cmce).", "Magnetism: no moments survive from a start with parallel spins.", "Band gap (PBE+D3): 1.86 eV, indirect, from W to L. The least direct gap is 2.16 eV, at L."]}, "run_times": {"this_calculation": ["The learned potential PET-MAD, first guess at the structure, which DFT may not use (9 atoms): 13 s on 4 vCPUs (AMD EPYC).", "PBE+D3 single point, 2 runs (9 atoms): 4 s (5×5×5 k-mesh) and 5 s (3×3×3 k-mesh, spin-polarised) on 4 vCPUs (Intel Xeon).", "PBE+D3 relaxation (9 atoms, 3×3×3 k-mesh, 5 steps): 8 s on 4 vCPUs (Intel Xeon).", "PBE+D3 single point with band energies, 2 runs (9 atoms, 3×3×3 k-mesh): 5 s (bands at 13 k-points) and 6 s (bands at 22 k-points) on 4 vCPUs (Intel Xeon).", "s-dftd3, D3 dispersion energies at several volumes (9 atoms): 1 s on 4 vCPUs (Intel Xeon).", "Together these used 2.8 vCPU-minutes."]}}